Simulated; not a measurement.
{"formula": "Tl2HfSe3", "space_group": "P2_1/m", "property": "surface energy and band edges", "of": {"face": "(0 0 1)", "termination": "half a plane of Tl, with Se at 2.04 Å beneath it as cut"}, "method": {"name": "r²SCAN+rVV10 on a slab, with HSE06 for the band edges that are marked so", "program": "dft", "known_error": "In our tests on ten faces, ionisation energies were on average 0.4 eV off in HSE06 and 0.8 in r²SCAN, and up to 1.1 and 1.7 too low (MgO), and seven faces' affinities 0.3 and 0.4 eV off on average, and up to 0.9 and 1.2; the surface energy is untested."}, "notes": ["The cut leaves half of one plane on each side, and a face that ends in a whole plane can have very different values.", "The cut breaks 19.0 Tl–Se (3.45 to 3.50 Å) bonds per nm², for the two new faces together.", "The slab is bare and stoichiometric. A learned potential (PET-OMat) chose its cut and starting positions, from which r²SCAN+rVV10 relaxed it, with its middle held. A reconstruction may have been missed.", "The remaining notes are on the crystal's structure and ground state.", "Without spin–orbit coupling, a narrow gap in r²SCAN+rVV10 of a compound of Sb, Te, Hg or Tl can be too wide as well as too narrow.", "With spin–orbit coupling a gap in r²SCAN+rVV10 is usually too narrow, so it needn't be nearer the real one than the gap without."], "structure": {"cell": {"a": 8.146, "b": 3.882, "c": 10.623, "beta": 97.39}, "sites": [["Tl", "2e", 0.0639, 0.25, 0.1587], ["Tl", "2e", 0.7504, 0.25, 0.5038], ["Hf", "2e", 0.4101, 0.25, 0.8345], ["Se", "2e", 0.1307, 0.25, 0.69], ["Se", "2e", 0.4526, 0.25, 0.2891], ["Se", "2e", 0.6913, 0.25, 0.0139]], "relaxed_in": "r²SCAN+rVV10", "starting_structure": "a measured one from the Crystallography Open Database", "slab": {"atoms": 24, "thickness_A": 21.1, "surface_cell": {"a": 3.88, "b": 8.15, "gamma": 90.0}}}, "values": {"surface_energy_J_per_m2": 0.25, "ionisation_energy_eV": 3.96, "electron_affinity_eV": 3.21, "ionisation_energy_hse06_eV": 4.01, "electron_affinity_hse06_eV": 2.98, "gap_at_face_eV": 0.74, "tensile_surface_stress_averaged_over_directions_N_per_m": 0.1, "outer_atoms_move_out_from_slab_middle_A": {"Tl": -0.18}}, "ground_state": {"method": "r²SCAN+rVV10", "program": "dft", "energy_above_hull_meV_per_atom": 0, "magnetic_order": "none"}, "notes_on_the_results": {"notes": ["The values leave out spin–orbit coupling, which takes the crystal's gap from 0.74 to 0.61 eV, and can move both band edges."]}, "run_times": {"this_property": ["The learned potential PET-OMat, first guess at the structure, which DFT may not use (12 atoms): 10 s on 4 vCPUs (Intel Xeon).", "The learned potential PET-OMat, screening and relaxations of candidate slabs, 3 runs (at most 128 atoms): from 47 s (1 face) to 4.4 min (14 faces) on 16 vCPUs (AMD EPYC), summing to 6.0 min.", "r²SCAN+rVV10 relaxation in a fixed cell, 2 runs (18 k-points, cell with vacuum): 30 s (12 atoms, 6 steps) and 1.9 min (24 atoms, 5 steps) on 4 vCPUs (Intel Xeon 6975P-C).", "r²SCAN+rVV10 relaxation in a fixed cell, 4 runs (cell with vacuum): from 24 s (24 atoms, 18 k-points, 4 steps) to 43 s (36 atoms, 18 k-points, 4 steps) on 16 vCPUs, summing to 2.3 min.", "r²SCAN+rVV10 single point, 7 runs: from 19 s (12 atoms, 32 k-points, cell with vacuum) to 95 s (12 atoms, 120 k-points) on 4 vCPUs, summing to 5.6 min.", "r²SCAN+rVV10 single point, 5 runs (cell with vacuum): from 10 s (24 atoms, 10 k-points) to 37 s (36 atoms, 24 k-points) on 16 vCPUs, summing to 2.0 min.", "r²SCAN+rVV10 single point with band energies, 3 runs (cell with vacuum): from 38 s (24 atoms, 32 k-points, bands at 26 k-points) to 2.6 min (36 atoms, 24 k-points, bands at 21 k-points) on 16 vCPUs, summing to 4.0 min.", "r²SCAN+rVV10 single point with band energies, 2 runs (12 atoms, bands at 1 k-point): 21 s (48 k-points) and 24 s (70 k-points) on 4 vCPUs (Intel Xeon).", "HSE06 single point with band energies (12 atoms, 48 k-points, bands at 1 k-point): 27 s on 16 vCPUs (AMD EPYC).", "HSE06 single point, 3 runs (10 k-points, cell with vacuum): from 24 s (12 atoms) to 2.0 min (24 atoms) on 16 vCPUs, summing to 4.1 min.", "Together these used 5.6 vCPU-hours.", "These runs were for 3 cuts of its faces together."]}}